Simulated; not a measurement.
{"formula": "K4CaCe3S8", "space_group": "R-3m", "property": "plasma frequency and Fermi velocity", "method": {"name": "r²SCAN+rVV10", "program": "The DFT code and BoltzTraP2 26.3.1", "known_error": "In our tests on 28 metals, its plasma frequencies missed the measured ones by 13% in the median and were mostly too high, most of all in the magnets Fe and FeSn, at 1.7 and 2.6 times the measured."}, "notes": ["BoltzTraP2 interpolated the bands from 146 irreducible k-points. The sums over the Fermi surface are at 300 K, without spin–orbit coupling. The plasma frequency is Drude's, unscreened. All electrons are taken to have one mean free path λ, which isn't calculated. Correlations that make electrons heavier are left out.", "These are the figures of the magnetic order that is given, and can change much with that order.", "Where Ce's 4f states lie at the Fermi level, their correlation can make the real velocity and plasma frequency far lower.", "The remaining notes are on the crystal's structure and ground state.", "r²SCAN leaves the 4f electron of trivalent Ce at the Fermi level, which can make an insulator a metal. A partly filled 4f shell has several states in r²SCAN, and a calculation can end in one that is up to 0.1 eV per atom above the lowest.", "r²SCAN+rVV10 can give a metal moments that are too large, or that the real one lacks, and can choose the wrong order."], "caution": "Some of these results are doubtful; see the notes after them.", "structure": {"cell": {"a": 8.315, "c": 21.725}, "sites": [["K", "3a", 0, 0, 0], ["K", "9e", 0.5, 0, 0], ["Ca", "3b", 0, 0, 0.5], ["Ce", "9d", 0.5, 0, 0.5], ["S", "6c", 0, 0, 0.2365], ["S", "18h", 0.1637, 0.8363, 0.0978]], "relaxed_in": "r²SCAN+rVV10", "starting_structure": "a calculated one from the Alexandria database"}, "values": {"plasma_frequency_eV": 0.12, "rms_fermi_velocity_1e5_m_per_s": 0.1, "resistivity_times_mean_free_path_1e-16_ohm_m2": 488, "lowest_plasma_frequency_eV": 0.02, "highest_plasma_frequency_eV": 0.14, "resistivity_times_mean_free_path_along_best_axis_1e-16_ohm_m2": 335, "resistivity_times_mean_free_path_along_worst_axis_1e-16_ohm_m2": null, "spin_polarisation_of_current_percent": 100}, "ground_state": {"method": "r²SCAN+rVV10", "program": "dft", "energy_above_hull_meV_per_atom": 0, "magnetic_order": "ferromagnetic", "kind_of_order_is_decided_in_this_method": false}, "notes_on_the_results": {"notes": ["The plasma frequency is 0.14 eV in the ab plane and 0.02 along c, with a root mean square of 0.12.", "The resistivity times λ is 335 × 10⁻¹⁶ Ω m² in the ab plane and 5400 along c, with a harmonic mean of 488. A product of over 999 isn't given as a value, since it is only rough, and the k-mesh's noise can make it far too low.", "The mean plasma frequency is 0.12 eV for the majority spin and 0.00 eV for the minority spin, which add in squares. In these sums the two spins have 1.33 and 0.00 states per eV and atom. With one relaxation time, the current's spin polarisation is 100%, in favour of the majority spin.", "A plasma frequency under 0.2 eV may be mostly the k-mesh's noise.", "The remaining notes are on the crystal's structure and ground state.", "The magnetic order is undecided, since the lowest states are too close to rank with confidence.", "The ground state's Fermi level lies less than 0.1 eV above a gap of about 1.3 eV, with 2 electrons between them for every 16 atoms, and less than 0.1 eV below a gap of about 0.7 eV, with 1 hole between them for every 16 atoms."]}, "run_times": {"this_property": ["r²SCAN+rVV10 single point with band energies, 5 runs (16 atoms, 8×8×8 k-mesh, spin-polarised): from 21 s (bands at 65 k-points) to 51 s (bands at 146 k-points) on 16 vCPUs, summing to 3.5 min.", "BoltzTraP2, band interpolation and Boltzmann transport, 3 runs (16 atoms, 3 bands): from 1 s (32 irreducible k-points) to 2 s (146 irreducible k-points) on 4 vCPUs (AMD EPYC), summing to 4 s.", "Together these used 56 vCPU-minutes."]}}